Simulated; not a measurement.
{"formula": "HfPdSn", "space_group": "F-43m", "property": "lattice thermal conductivity", "of": {"temperature_K": 600}, "method": {"name": "the phonons' Boltzmann equation with three-phonon, four-phonon and isotope scattering, and wave-like tunnelling between branches, on forces from r²SCAN", "program": "The DFT code, phono3py 4.13 and FourPhonon 1.3, with our own scripts for the force constants", "known_error": "In our test of r²SCAN near 300 K on 44 crystals that are bonded in three dimensions, it lay typically 13% above single crystals' measured values and 50% above polycrystals', and one in ten was off by a factor of 2."}, "notes": ["The conductivity is a mean over directions, for the perfect lattice as it is at 0 K, whether or not that survives to this temperature.", "The force constants were fitted to the forces in 78 randomly displaced supercells, with Born charges found by perturbation theory with r²SCAN.", "The strongest bonds set the cubic forces' share, which says little of a loosely held atom.", "The carriers' medians are weighted by the heat that each mode carries, and that of the free path needn't be the product of the other two. These medians follow whichever modes still carry the heat, so more scattering can raise them.", "Branches are counted from the lowest at each wavevector.", "The phonons' mesh has 4,913 wavevectors, and a listed mode's share of the heat is that of all its equivalent wavevectors together. The modes nearest Γ also stand for the longer waves that the mesh misses, so their shares, and those of the lowest frequencies, depend on the mesh.", "Tunnelling between branches is in the conductivity, and is left out of the shares of the heat and of the medians.", "The grains' walls are taken to scatter every phonon.", "Wavevectors q are in the reciprocal axes of the conventional cell.", "The values leave out spin–orbit coupling.", "The remaining notes are on the crystal's structure and ground state.", "In an intermetallic compound, boride, carbide or silicide of a transition metal, the gap in r²SCAN can be too wide as well as too narrow."], "structure": {"cell": {"a": 6.323}, "sites": [["Hf", "4a", 0, 0, 0], ["Pd", "4c", 0.25, 0.25, 0.25], ["Sn", "4b", 0.5, 0.5, 0.5]], "relaxed_in": "r²SCAN", "starting_structure": "a measured one from the Crystallography Open Database"}, "values": {"conductivity_W_per_m_K": 7.4, "isotopically_pure_conductivity_W_per_m_K": 7.6, "conductivity_in_100_nm_grains_W_per_m_K": 4.9, "frequency_below_which_heat_is_carried_in_100_nm_grains_cm-1": {"50%": 83, "90%": 142}, "percent_of_heat_by_the_lowest_three_branches_in_100_nm_grains": 77, "lattice_thermal_diffusivity_mm2_per_s": 3.8, "isochoric_heat_capacity_MJ_per_m3_K": 1.95, "heat_carriers": {"median_free_path_nm": 28, "median_speed_km_per_s": 2.3, "median_lifetime_ps": 8.8, "percent_of_heat_capacity_that_carries_half_the_heat": 2.1}, "frequency_below_which_heat_is_carried_cm-1": {"50%": 63, "90%": 135}, "percent_of_heat_by_frequency_cm-1": {"0 to 20": 9, "20 to 40": 23, "40 to 60": 14, "60 to 80": 15, "80 to 100": 12, "100 to 120": 8, "120 to 140": 10, "140 to 160": 6, "over 160": 1}, "percent_of_heat_by_branch": {"1": 25, "2": 23, "3": 35, "4": 5, "5": 4, "6": 6, "7 to 9": 1}, "modes_that_carry_the_most_heat": [{"branch": 3, "at": "q = (1/17, 1/17, 1/17)", "equivalent_wavevectors": 8, "frequency_cm-1": 25, "speed_km_per_s": 4.7, "lifetime_ps": 100, "percent_of_heat": 5.9}, {"branch": 3, "at": "q = (2/17, 0, 0)", "equivalent_wavevectors": 6, "frequency_cm-1": 27, "speed_km_per_s": 4.3, "lifetime_ps": 110, "percent_of_heat": 3.7}, {"branch": 3, "at": "q = (3/17, 1/17, 1/17)", "equivalent_wavevectors": 24, "frequency_cm-1": 46, "speed_km_per_s": 4.4, "lifetime_ps": 23, "percent_of_heat": 2.4}, {"branch": 3, "at": "q = (2/17, 2/17, 0)", "equivalent_wavevectors": 12, "frequency_cm-1": 40, "speed_km_per_s": 4.5, "lifetime_ps": 35, "percent_of_heat": 2.1}, {"branch": 2, "at": "q = (3/17, 1/17, 1/17)", "equivalent_wavevectors": 24, "frequency_cm-1": 26, "speed_km_per_s": 2.5, "lifetime_ps": 62, "percent_of_heat": 2.1}, {"branch": 1, "at": "q = (3/17, 1/17, 1/17)", "equivalent_wavevectors": 24, "frequency_cm-1": 25, "speed_km_per_s": 2.5, "lifetime_ps": 64, "percent_of_heat": 2.1}, {"branch": 1, "at": "q = (2/17, 0, 0)", "equivalent_wavevectors": 6, "frequency_cm-1": 16, "speed_km_per_s": 2.6, "lifetime_ps": 160, "percent_of_heat": 1.9}, {"branch": 2, "at": "q = (2/17, 0, 0)", "equivalent_wavevectors": 6, "frequency_cm-1": 16, "speed_km_per_s": 2.6, "lifetime_ps": 160, "percent_of_heat": 1.9}], "heat_capacity_weighted_anharmonic_linewidth_percent_of_frequency": 1.3, "cubic_forces_at_classical_thermal_displacements_percent_of_harmonic": 19, "four_phonon_percent_of_heat_carrying_phonons_scattering": 9, "tunnelling_percent_of_conductivity": 1}, "ground_state": {"method": "r²SCAN", "program": "dft", "energy_above_hull_meV_per_atom": 0, "magnetic_order": "none"}, "notes_on_the_results": {"notes": ["The conductivity would be 11% higher without four-phonon scattering, and 2% lower in the relaxation-time approximation.", "Our own correction for the longest sound waves, which phono3py's mesh samples poorly, gives 9% of the conductivity.", "By the fitted force constants, the lowest optical mode at Γ is 151 cm⁻¹, with 51% of its kinetic energy on Hf and 43% on Sn; and the lowest mode of the waves that double the cell, at L, is 81 cm⁻¹, moving the atoms mostly across the wavevector, with 45% of its kinetic energy on Hf, 34% on Pd and 21% on Sn.", "A separate calculation of its harmonic spectrum, by frozen waves, found no imaginary mode at its own wavevectors."]}, "run_times": {"this_property": ["Drawing of randomly displaced supercells: 1 s on 4 vCPUs (AMD EPYC).", "r²SCAN single point, 82 runs: from 16 s (18 atoms, 48 k-points) to 76 s (30 atoms, 80 k-points) on 16 vCPUs (AMD EPYC), summing to 45 min.", "r²SCAN DFPT permittivity and Born charges with their ground state (3 atoms, 6×6×6 k-mesh, further k-points of its own for the field's response): 16 s on 4 vCPUs (AMD EPYC).", "phono3py and FourPhonon, phonon Boltzmann transport with three-phonon scattering and randomly sampled four-phonon processes, after a fit of force constants to given forces (3 atoms, 4,913 three-phonon q-points): 2.0 min on 16 vCPUs (AMD EPYC).", "Together these used 13 vCPU-hours."]}}